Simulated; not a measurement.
{"formula": "Sr2AlNbO6", "space_group": "Fm-3m", "property": "electronic permittivity and Born charges", "method": {"name": "HSE06 perturbation theory, with the ions held, on the structure from r²SCAN", "program": "dft", "known_error": "In our tests of HSE06 on 19 crystals without moments, the electronic permittivity was typically 2% from the measured one, and at worst 35% too low."}, "notes": ["The indices and the reflectance, at normal incidence, hold well below the gap and above the vibrations, and the polarisability is by Clausius and Mossotti's relation.", "Tensors have x along a and y in the plane of a and b, and a Born tensor is that of the atom at its site's listed position, with a row for each direction of the field.", "The structure's stability wasn't tested in HSE06.", "The remaining notes are on the crystal's structure and ground state.", "In a wide-gap oxide of Ti, V, Nb, Ta, Mo or W, the gap in r²SCAN is typically 0 to 15% below the measured edge of absorption, by our tests."], "values": {"electronic_permittivity": 4.04, "refractive_index": 2.01, "principal_refractive_indices": [2.011, 2.011, 2.011], "birefringence": 0.0, "reflectance_below_the_gap": 0.113, "electronic_polarisability_Å3_per_formula_unit": 14.2, "electronic_permittivity_tensor": [[4.04, 0, 0], [0, 4.04, 0], [0, 0, 4.04]], "born_charges_e": [{"site": "Sr", "mean": 2.56}, {"site": "Al", "mean": 4.07}, {"site": "Nb", "mean": 6.24}, {"site": "O", "mean": -2.57, "tensor": [[-3.89, 0, 0], [0, -1.91, 0], [0, 0, -1.91]]}]}, "structure": {"cell": {"a": 7.787}, "sites": [["Sr", "8c", 0.25, 0.25, 0.25], ["Al", "4a", 0, 0, 0], ["Nb", "4b", 0.5, 0.5, 0.5], ["O", "24e", 0.2455, 0, 0]], "relaxed_in": "r²SCAN", "starting_structure": "a calculated one from the Alexandria database"}, "ground_state": {"method": "r²SCAN", "program": "dft", "energy_above_hull_meV_per_atom": 0, "magnetic_order": "none"}, "notes_on_the_results": {"notes": ["The remaining notes are on the crystal's structure and ground state.", "The crystal's relaxation began in space group I4/m with 10 atoms in the primitive cell, and ended within 0.03 Å of the higher symmetry of space group Fm-3m."]}, "run_times": {"this_property": ["HSE06 single point (10 atoms, 3×3×3 k-mesh): 4 s on 16 vCPUs (AMD EPYC).", "HSE06 DFPT permittivity and Born charges with their ground state (10 atoms, 3×3×3 k-mesh, further k-points of its own for the field's response): 46 s on 16 vCPUs (Intel Xeon).", "Together these used 13 vCPU-minutes."]}}